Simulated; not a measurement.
{"material": "amorphous Si₇₈Al₁₄B₈ oxynitride with 14% N", "family": "silicate glasses and oxynitrides", "design": {"base": "Si", "second": "Al", "second_percent": 14, "third": "B", "third_percent": 8, "fourth": null, "fourth_percent": 0, "nitrogen": 14}, "nominal_atomic_percent": {"Al": 5.06, "B": 2.89, "N": 8.94, "O": 54.91, "Si": 28.2}, "method": "One cell of this glass, which learned potentials quenched from the melt and DFT then relaxed. One cell's values scatter about the glass's. Springs kept the hot anions from pairing. So fast a quench leaves more disorder than a real glass has, and the composition may really crystallise or unmix. VASP then calculated the cells in r²SCAN+rVV10 at one k-point, without spin. A learned potential proposes how the ions follow a strain or a field, and directions in which it slides are pinned. That can leave one cell's modulus a fifth too high. The moduli are Voigt's averages, an upper bound. Neighbours are counted within 1.32 times the cation's usual distance to its three nearest anions, and their means are over the cations. The mean bond length averages each kind of bond's median. The formation energy is from the elements' crystals and molecules, with no correction. The electrons' responses are plain r²SCAN's. The spectrum is of independent electrons on a finer mesh, with the empty bands raised by HSE06's shift. Tauc's line is fitted where α is 30,000 to 200,000 per cm, and no gap is given where it ends well below the cells' lowest transitions. The index is at 633 nm, from ε∞ in a finite field, with that spectrum's dispersion.", "check_against_measurements": {"summary": "Against measurements on dense films and bulk glasses of oxides and oxynitrides, this method's mean error, and its root-mean-square error in a change, were: density 1% low and 5% (45 cases); Young's modulus 18% low and 21% (29 cases); index 1% high and 3% (34 cases); dielectric constant κ 3% low and 37% (76 cases); Tauc gap 13% low and 23% (31 cases, and 1 with no value). Over amorphous materials of all sorts, they were 1% high and 2% for 50 bond lengths, and 1% high and 13% for 53 coordination numbers. No formation energy or thermal conductivity was compared.", "properties": {"density": {"bar": "met", "least_change_taken_as_resolved": "12%"}, "Young's modulus": {"bar": "missed, with an error in a change of 21% (23% among films), against a bar of 11% and 64% for predicting no change", "least_change_taken_as_resolved": "26%"}, "refractive index": {"bar": "missed, with an error in a change of 4.1% among films, against a bar of 3.5% and 19% for predicting no change", "least_change_taken_as_resolved": "7%"}, "dielectric constant κ": {"bar": "missed, with an error in a change of 37% (45% among films), against a bar of 15% and 90% for predicting no change", "least_change_taken_as_resolved": "57%"}, "Tauc gap": {"bar": "missed, with an error in a change of 23%, against a bar of 9% and 39% for predicting no change", "least_change_taken_as_resolved": "26%"}, "mean bond length": {"bar": "missed, with an error in a change of 2.7% among films, against a bar of 2% and 22% for predicting no change", "least_change_taken_as_resolved": "4%"}, "mean coordination number": {"bar": "missed, with an error in a change of 13% (15% among films), against a bar of 10% and 69% for predicting no change", "least_change_taken_as_resolved": "17%"}}}, "atoms_in_the_cell": {"Al": 6, "B": 3, "N": 9, "O": 56, "Si": 28}, "density_g_per_cm3": 2.348, "youngs_modulus_gpa": 77.716, "mean_coordination": 3.973, "mean_bond_length_angstrom": 1.652, "formation_energy_ev_per_atom": -2.626, "bulk_modulus_gpa": 48.369, "shear_modulus_gpa": 31.535, "failures": [], "structure_from_the_learned_potential": {"cubic_cell_side_angstrom": 11.262, "positions_angstrom": {"Al": [[2.049, 6.599, 3.035], [9.04, 8.718, 6.113], [11.168, 7.862, 2.162], [9.729, 9.797, 1.138], [3.175, 10.019, 7.303], [5.9, 11.087, 9.285]], "B": [[8.561, 2.217, 5.814], [7.923, 9.101, 9.023], [8.161, 5.403, 10.637]], "N": [[5.636, 8.515, 5.595], [3.681, 6.502, 6.456], [6.782, 1.435, 2.009], [3.699, 3.065, 5.585], [0.141, 7.271, 9.155], [4.856, 4.666, 8.144], [2.97, 0.119, 6.092], [10.3, 8.127, 0.58], [7.866, 1.683, 4.64]], "O": [[7.632, 8.831, 7.593], [1.955, 8.287, 10.816], [9.525, 0.878, 9.317], [6.043, 3.328, 3.211], [1.681, 8.309, 2.104], [3.059, 8.981, 5.866], [9.105, 8.684, 9.482], [10.86, 3.989, 1.043], [10.966, 0.58, 3.856], [8.779, 3.321, 2.652], [3.219, 3.441, 2.929], [8.76, 1.347, 6.844], [4.654, 0.197, 10.389], [8.317, 4.683, 0.518], [5.981, 8.193, 2.971], [8.101, 10.229, 1.518], [9.143, 2.162, 0.306], [9.984, 10.003, 5.474], [2.401, 4.379, 7.355], [8.859, 3.548, 5.957], [3.68, 7.369, 3.879], [8.126, 8.289, 4.686], [10.241, 5.076, 7.711], [6.912, 1.1, 8.716], [2.357, 0.552, 3.602], [2.938, 5.738, 1.828], [3.853, 9.846, 3.593], [5.459, 10.438, 1.391], [2.919, 6.73, 9.02], [0.305, 2.056, 10.636], [4.197, 1.989, 7.663], [1.188, 2.737, 4.396], [4.188, 1.411, 1.508], [5.04, 10.081, 7.845], [7.08, 10.656, 6.192], [9.138, 6.216, 10.16], [2.842, 10.471, 0.792], [4.799, 3.789, 1.013], [2.191, 3.646, 0.433], [5.612, 6.957, 8.415], [7.556, 5.317, 7.412], [6.758, 10.517, 3.745], [10.462, 9.434, 2.835], [8.554, 3.23, 8.58], [4.02, 8.235, 1.301], [2.203, 5.149, 4.708], [5.322, 1.001, 5.242], [9.847, 7.476, 6.88], [1.181, 9.761, 4.517], [0.872, 1.885, 1.902], [0.336, 6.567, 3.205], [0.946, 6.482, 6.685], [7.003, 9.792, 9.683], [2.177, 9.205, 8.425], [10.46, 11.087, 0.285], [6.954, 5.262, 9.99]], "Si": [[4.057, 7.796, 5.469], [9.296, 3.558, 1.119], [6.376, 5.461, 8.505], [4.401, 8.532, 2.817], [4.148, 6.272, 8.094], [2.641, 10.507, 4.595], [2.577, 8.873, 0.87], [3.992, 1.441, 6.083], [4.242, 0.028, 0.663], [3.289, 4.231, 1.476], [6.835, 11.007, 1.998], [6.716, 8.795, 4.257], [10.888, 6.577, 7.641], [10.187, 1.176, 10.77], [7.486, 2.518, 3.176], [5.337, 2.512, 1.92], [1.764, 7.893, 9.277], [2.211, 5.618, 6.303], [8.856, 4.322, 7.412], [0.779, 2.913, 0.667], [6.234, 9.445, 6.902], [3.864, 3.566, 7.279], [1.016, 1.429, 3.425], [10.054, 7.582, 10.279], [10.927, 10.249, 4.217], [2.595, 3.544, 4.402], [6.78, 0.427, 4.997], [8.399, 1.608, 8.425]]}}, "structure_relaxed_by_dft": {"cubic_cell_side_angstrom": 11.23, "positions_angstrom": {"Al": [[2.039, 6.547, 3.066], [9.009, 8.708, 6.111], [11.126, 7.819, 2.186], [9.711, 9.746, 1.147], [3.149, 10.005, 7.281], [5.853, 11.066, 9.255]], "B": [[8.548, 2.193, 5.801], [7.899, 9.087, 9.01], [8.131, 5.387, 10.613]], "N": [[5.626, 8.479, 5.581], [3.676, 6.475, 6.436], [6.776, 1.433, 2.005], [3.684, 3.069, 5.566], [0.136, 7.248, 9.134], [4.834, 4.661, 8.129], [2.952, 0.128, 6.064], [10.265, 8.077, 0.603], [7.858, 1.666, 4.625]], "O": [[7.623, 8.815, 7.571], [1.926, 8.277, 10.796], [9.492, 0.84, 9.3], [6.048, 3.342, 3.2], [1.665, 8.281, 2.121], [3.048, 8.955, 5.852], [9.078, 8.678, 9.482], [10.852, 3.989, 1.01], [10.924, 0.583, 3.826], [8.787, 3.313, 2.654], [3.22, 3.435, 2.905], [8.738, 1.324, 6.836], [4.608, 0.21, 10.36], [8.302, 4.66, 0.519], [5.966, 8.158, 2.953], [8.081, 10.184, 1.501], [9.14, 2.14, 0.317], [9.95, 9.999, 5.481], [2.388, 4.366, 7.336], [8.841, 3.527, 5.943], [3.658, 7.345, 3.864], [8.119, 8.267, 4.672], [10.231, 5.054, 7.685], [6.88, 1.108, 8.702], [2.347, 0.552, 3.581], [2.912, 5.725, 1.815], [3.852, 9.818, 3.58], [5.437, 10.411, 1.382], [2.904, 6.725, 8.999], [0.317, 2.038, 10.573], [4.201, 1.979, 7.633], [1.179, 2.744, 4.365], [4.182, 1.422, 1.518], [5.006, 10.056, 7.82], [7.042, 10.631, 6.176], [9.101, 6.199, 10.118], [2.813, 10.455, 0.818], [4.812, 3.795, 0.997], [2.215, 3.625, 0.395], [5.603, 6.953, 8.383], [7.54, 5.294, 7.396], [6.743, 10.479, 3.722], [10.421, 9.395, 2.843], [8.552, 3.214, 8.569], [3.999, 8.214, 1.283], [2.196, 5.153, 4.679], [5.295, 1.002, 5.18], [9.805, 7.457, 6.872], [1.171, 9.732, 4.507], [0.874, 1.886, 1.873], [0.326, 6.522, 3.224], [0.946, 6.483, 6.66], [6.957, 9.771, 9.65], [2.155, 9.192, 8.403], [10.458, 11.032, 0.298], [6.919, 5.252, 9.974]], "Si": [[4.046, 7.772, 5.454], [9.291, 3.547, 1.117], [6.355, 5.447, 8.486], [4.385, 8.497, 2.801], [4.134, 6.269, 8.076], [2.634, 10.475, 4.577], [2.546, 8.854, 0.886], [3.98, 1.441, 6.048], [4.214, 0.039, 0.671], [3.296, 4.227, 1.454], [6.822, 10.971, 1.98], [6.703, 8.755, 4.24], [10.858, 6.563, 7.62], [10.174, 1.147, 10.741], [7.487, 2.517, 3.172], [5.342, 2.518, 1.911], [1.744, 7.885, 9.257], [2.202, 5.607, 6.284], [8.843, 4.303, 7.392], [0.795, 2.906, 0.63], [6.212, 9.414, 6.89], [3.851, 3.554, 7.264], [1.009, 1.432, 3.398], [10.022, 7.557, 10.263], [10.886, 10.224, 4.212], [2.589, 3.545, 4.377], [6.758, 0.424, 4.971], [8.376, 1.592, 8.412]]}}, "run_times": ["melt and quench on the learned potential PET-MAD-S 1.6 (with VASP's single points, to correct its pressure), 6 runs (100 to 102 atoms): 2,830 to 3,254 s each on 4 vCPUs (Intel Xeon).", "r²SCAN+rVV10 relaxation in VASP, 6 runs (100 to 102 atoms): 194 to 433 s each on 16 vCPUs (AMD EPYC, Intel Xeon).", "r²SCAN response to a field in VASP, 4 runs (100 to 102 atoms): 553 to 1,516 s each on 16 vCPUs (AMD EPYC, Intel Xeon).", "r²SCAN+rVV10 force constants in VASP, 4 runs (100 to 102 atoms): 513 to 778 s each on 16 vCPUs (AMD EPYC, Intel Xeon).", "r²SCAN+rVV10 elastic constants in VASP, 6 runs (100 to 102 atoms): 506 to 878 s each on 16 vCPUs (AMD EPYC, Intel Xeon).", "HSE06 levels in VASP, 4 runs (100 to 102 atoms): 123 to 153 s each on 16 vCPUs (AMD EPYC, Intel Xeon).", "r²SCAN optical spectrum in VASP, 4 runs (100 to 102 atoms): 347 to 628 s each on 16 vCPUs (AMD EPYC, Intel Xeon).", "r²SCAN response to a field in VASP (again, by damped steps, as the Born charges had missed their sum rule), 2 runs (100 to 102 atoms): 1,384 to 2,015 s each on 16 vCPUs (AMD EPYC)."]}